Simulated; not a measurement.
{"film": "amorphous In–Ga–Zn oxide (In:Ga:Zn = 3:1:2)", "defect": "one added H", "method": "Plane-wave PAW DFT in VASP 6.6.1, with the potentials In_d, Ga_d_GW, Zn, O and H, at 450 eV, in a periodic amorphous cell of about 72 metal atoms, made self-consistent at the one k-point (¼, ¼, ¼). Each run begins with a rough one in PBEsol, which in a charged cell gives a BRMIX warning, as it starts from neutral atoms. Every run is a single point at a structure that r²SCAN relaxed in our DFT code, in a cell that a learned potential had quenched. A defect's structure is a minimum from a search about one site. It needn't be the lowest there, nor its charge the stable one. The cell has one defect for about 100 O, and a uniform background cancels any charge. Its O are matched to the perfect film's by the least movement, which also names any vacant site, and a distance from the defect is from the nearest of that site and its H. r²SCAN and LAK are meta-GGAs, and HSE06 is a screened hybrid. A hyperfine coupling, as ESR or ENDOR sees it, is between the cell's one unpaired electron and a nucleus, with the atoms at rest, scalar relativity and no spin–orbit coupling. It has an isotropic (Fermi contact) part and a dipolar one, and its principal values include both. The core's polarisation is included for O, and left out for the metals. The nuclear g-factors are 5.586 for ¹H, −0.758 for ¹⁷O, 1.231 for ¹¹⁵In, 1.344 for ⁶⁹Ga and 0.350 for ⁶⁷Zn, from PySCF's table. An atom's spin is that within its own sphere, so the atoms' spins add up to less than one, and H's small sphere holds only about 37% of a neutral H atom's. The spread is the share of the atoms over which the spin lies, by the participation ratio of their spins' sizes. The pattern's standard deviation is that in field of all the ESR lines together, resolved splittings included, from the couplings of all the cell's In, Ga and H, taken as those isotopes, over all directions, at a g of 2 and in a much greater field. It isn't one line's width, and where one nucleus gives most of it, ESR may see separate lines. In, Ga and Zn count as bonded to O within 2.65, 2.35 and 2.5 Å, and to H within 2.45, 2.2 and 2.25, and H to O within 1.3.", "film's_making": "The film is modelled by 7 cubic, periodic and stoichiometric cells of 168 atoms, with no surface and no hydrogen of their own. A learned potential cooled each from a melt, at 10 K/ps from 1,900 to 700 K, at no pressure. 1 more of this film's cells was dropped for beginning to crystallise. r²SCAN relaxed the cells to zero pressure, though a cube keeps a shear stress of about 1 GPa, and aged them: it put a vacancy (neutral, and +2) or a proton at each O, or a hydride beside each metal atom, relaxed, undid that and relaxed again, and kept any form that was over 0.04 eV lower with no O–O or metal–metal bond. A wider search can still find lower ones. A sputtered or ALD film isn't made so, and its structure may differ.", "known_errors": "Such a form is almost never the stable one, and many sites have none. Of about 2,100, 99% lay over the mean of the two neighbouring charges in HSE06, and a neutral H atom by 1.7 to 3.2 eV. In eight small radicals in r²SCAN, each element's largest principal values were on average within 3% of those of PySCF with all electrons. In another, whose spin lies in a p orbital of O, r²SCAN's isotropic part there was 50% too large, and HSE06's 4%. At a Zn with spin in its d shell, the core's term that is left out can exceed the isotropic coupling. In six defects' cells in r²SCAN, four k-points moved the largest isotropic coupling by at most 3%, though in three the gap closed, so a larger cell, which wasn't tried, might not hold the electron so. LAK's and HSE06's values are at r²SCAN's structure, and would differ at their own. No second code has repeated a film.", "lab_check": "Against the largest principal values at ten nuclei, of interstitial Zn in ZnSe, H in CaF₂, muonium in MgO and the radicals ZnH, GaO and InO, HSE06's median miss was 5%, with eight within 30%, which passes our bars of 15% and three quarters. r²SCAN's was 5%, and LAK's 6%. But the only Ga and In among them, in GaO and InO, were 46 and 68% too small in HSE06, 30 and 44% in r²SCAN, and 10 and 12% in LAK. We found no measured coupling of a vacancy, or in a film.", "series": "Hyperfine couplings: added H atoms in amorphous In–Ga–Zn oxide (In:Ga:Zn = 3:1:2)", "cell": {"name": "cell 2, site 140", "atoms_with_no_defect": "In36 Ga12 Zn24 O96", "side_Å": 12.87, "film's_density_g/cm³": 6.19}, "charge": "0", "hydrogen_is": "H on metal", "atoms_within_4_Å_of_the_defect_or_described_below,_by_their_numbers_in_this_cell,_xyz_in_Å": "H 168: 0.00 0.00 0.00; Zn 64: -1.55 0.76 0.03; O 121: 0.26 -1.56 1.58; O 126: -0.59 2.11 1.07; O 154: 2.34 0.13 -0.73; O 140: -1.55 0.50 -1.94; In 35: 0.10 -2.62 -0.33; In 1: 2.26 -0.61 1.26; O 87: 0.18 -1.60 -2.15; O 149: -2.73 -0.66 0.67; Zn 48: -1.63 -1.45 2.07; Ga 36: 0.23 -0.01 -3.02; O 97: 2.44 1.47 1.71; O 78: 0.55 1.77 -2.78; O 138: 2.26 -2.63 0.41; In 10: 0.72 2.18 2.63; In 0: -2.26 -1.41 -2.44; In 16: 2.97 2.05 -0.43; O 106: -1.88 -2.95 -1.02; O 130: -3.21 1.96 0.65; O 158: 1.67 3.61 -0.24; Ga 47: -1.98 2.19 -2.69; Zn 59: 3.23 -0.39 -2.33; In 17: -1.87 3.71 0.62", "about_this_form": ["This form is a minimum in r²SCAN, but not in HSE06. Relaxing it in HSE06 in our DFT code led to another structure, with a move of 1.9 Å and a formation energy about 2.6 eV lower, whose highest electron lies in the conduction band. All values here, HSE06's included, are at r²SCAN's structure."], "electrons": "one fewer than O²⁻, OH⁻, H⁻ and H₂ need, as with a neutral H atom or a hole on O", "spin's_spread": {"r²SCAN": 0.034, "LAK": 0.035, "HSE06": 0.03}, "atom_with_the_most_spin_in_its_sphere": {"r²SCAN": "H 168", "LAK": "H 168", "HSE06": "H 168"}, "nuclei,_which_are_any_H_and_the_atoms_with_the_most_spin_or_contact_density": [{"nucleus": "¹H of atom 168", "neighbours_(and_how_many_O_each_metal_has)": "Zn at 1.73 Å (4 O); nearest O at 2.24 and 2.44 Å", "spin_in_s,_p_and_d": {"r²SCAN": "0.260 0.001 0.000", "LAK": "0.263 0.001 0.000", "HSE06": "0.283 0.001 0.000"}, "isotropic_coupling_MHz": {"r²SCAN": 1004, "LAK": 1007, "HSE06": 1074}, "principal_values_MHz": {"r²SCAN": [1001, 1005, 1006], "LAK": [1005, 1008, 1009], "HSE06": [1070, 1074, 1076]}}, {"nucleus": "¹⁷O of atom 121", "neighbours_(and_how_many_O_each_metal_has)": "Zn at 1.95 Å (4 O), Ga at 2.14 Å (5 O), In at 2.19 Å (6 O), In at 2.24 Å (6 O); H at 2.24 Å", "from_the_defect_Å": 2.24, "in_the_perfect_film": "Zn at 1.98 Å (4 O), Zn at 2.12 Å (4 O), In at 2.15 Å (6 O), In at 2.21 Å (6 O)", "moved_from_there_Å": 0.89, "spin_in_s,_p_and_d": {"r²SCAN": "0.004 0.085 0.000", "LAK": "0.005 0.089 0.000", "HSE06": "0.005 0.083 0.000"}, "isotropic_coupling_MHz": {"r²SCAN": -35.6, "LAK": -40.6, "HSE06": -33.9}, "principal_values_MHz": {"r²SCAN": [-19.0, -19.4, -68.3], "LAK": [-24.3, -24.9, -72.7], "HSE06": [-17.4, -17.7, -66.5]}}, {"nucleus": "¹⁷O of atom 126", "neighbours_(and_how_many_O_each_metal_has)": "Zn at 1.96 Å (4 O), In at 2.04 Å (5 O), In at 2.10 Å (6 O)", "from_the_defect_Å": 2.44, "in_the_perfect_film": "Zn at 1.93 Å (4 O), In at 2.04 Å (5 O), In at 2.09 Å (6 O)", "moved_from_there_Å": 0.11, "spin_in_s,_p_and_d": {"r²SCAN": "0.007 0.080 0.000", "LAK": "0.007 0.084 0.000", "HSE06": "0.007 0.077 0.000"}, "isotropic_coupling_MHz": {"r²SCAN": -55.3, "LAK": -58.2, "HSE06": -53.0}, "principal_values_MHz": {"r²SCAN": [-39.8, -40.1, -86.0], "LAK": [-43.0, -43.3, -88.4], "HSE06": [-38.0, -38.3, -82.7]}}, {"nucleus": "⁶⁷Zn of atom 64", "neighbours": "O at 1.95, 1.96, 1.98 and 2.14 Å; H at 1.73 Å; nearest metal Ga at 2.88 Å", "from_the_defect_Å": 1.73, "in_the_perfect_film": "O at 1.93, 1.99, 2.00 and 2.12 Å; nearest metal Zn at 2.78 Å", "moved_from_there_Å": 0.37, "spin_in_s,_p_and_d": {"r²SCAN": "-0.009 0.018 0.076", "LAK": "-0.010 0.016 0.081", "HSE06": "-0.006 0.022 0.065"}, "isotropic_coupling_MHz": {"r²SCAN": -46.0, "LAK": -51.1, "HSE06": -35.6}, "principal_values_MHz": {"r²SCAN": [-21.4, -53.5, -63.1], "LAK": [-25.4, -58.8, -69.0], "HSE06": [-11.3, -43.8, -51.7]}}, {"nucleus": "¹¹⁵In of atom 35", "neighbours": "O at 2.09, 2.12, 2.19, 2.19, 2.25 and 2.29 Å; nearest metal Ga at 2.77 Å", "from_the_defect_Å": 2.64, "in_the_perfect_film": "O at 2.09, 2.12, 2.15, 2.21, 2.24 and 2.26 Å; nearest metal Ga at 2.89 Å", "moved_from_there_Å": 0.05, "spin_in_s,_p_and_d": {"r²SCAN": "-0.003 -0.003 0.000", "LAK": "-0.003 -0.003 0.000", "HSE06": "-0.003 -0.003 0.000"}, "isotropic_coupling_MHz": {"r²SCAN": -76.7, "LAK": -73.2, "HSE06": -81.6}, "principal_values_MHz": {"r²SCAN": [-74.8, -75.7, -79.5], "LAK": [-70.9, -72.2, -76.5], "HSE06": [-79.6, -80.6, -84.7]}}, {"nucleus": "¹¹⁵In of atom 1", "neighbours": "O at 2.11, 2.12, 2.13, 2.19, 2.24 and 2.31 Å; nearest metal Ga at 3.01 Å", "from_the_defect_Å": 2.66, "in_the_perfect_film": "O at 2.12, 2.13, 2.15, 2.17, 2.21 and 2.38 Å; nearest metal Ga at 3.22 Å", "moved_from_there_Å": 0.13, "spin_in_s,_p_and_d": {"r²SCAN": "-0.002 -0.003 0.000", "LAK": "-0.002 -0.003 -0.001", "HSE06": "-0.002 -0.003 0.000"}, "isotropic_coupling_MHz": {"r²SCAN": -50.2, "LAK": -47.7, "HSE06": -53.2}, "principal_values_MHz": {"r²SCAN": [-47.9, -49.2, -53.6], "LAK": [-45.1, -46.8, -51.3], "HSE06": [-50.8, -52.1, -56.7]}}, {"nucleus": "¹¹⁵In of atom 17", "neighbours": "O at 2.10, 2.15, 2.17, 2.20, 2.21 and 2.21 Å; nearest metal Zn at 2.93 Å", "from_the_defect_Å": 4.2, "in_the_perfect_film": "O at 2.09, 2.14, 2.17, 2.19, 2.20 and 2.22 Å; nearest metal Zn at 2.95 Å", "moved_from_there_Å": 0.04, "spin_in_s,_p_and_d": {"r²SCAN": "0.001 0.002 0.002", "LAK": "0.001 0.002 0.002", "HSE06": "0.001 0.002 0.001"}, "isotropic_coupling_MHz": {"r²SCAN": 21.4, "LAK": 16.6, "HSE06": 15.6}, "principal_values_MHz": {"r²SCAN": [18.1, 18.7, 27.3], "LAK": [13.3, 13.8, 22.7], "HSE06": [12.5, 13.1, 21.2]}}], "ESR_pattern's_standard_deviation_mT": {"whole": {"r²SCAN": 20.5, "LAK": 20.3, "HSE06": 21.8}, "without_the_nucleus_that_adds_most": {"r²SCAN": 9.9, "LAK": 9.5, "HSE06": 10.3}}, "run_times": ["r²SCAN single point with spin, and hyperfine couplings, in VASP (169 atoms): 2,717 s on 16 vCPUs (AMD EPYC).", "LAK single point with spin, and hyperfine couplings, in VASP (169 atoms): 2,265 s on 16 vCPUs (AMD EPYC).", "HSE06 single point with spin, and hyperfine couplings, in VASP (169 atoms): 2,794 s on 32 vCPUs (Intel Xeon)."]}